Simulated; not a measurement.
{"property": "binding energies and charge levels of a defect pair", "host": "4H-SiC", "formula": "SiC", "space_group": "P6_3mc", "defect": "As on a site of Si next to B on a site of C", "symbol": "As_Si–B_C", "method": "The defects' values and the gaps are calculated by DFT, and not measured. The main ones are the hybrid HSE06's, with r²SCAN's beside them where those were obtained. The program is the DFT code, a plane-wave PAW code, at 420 eV, with one mean-value k-point in each supercell. In every functional the cell is held at r²SCAN's lattice, and the host's sites and the distances between them are r²SCAN's. At each charge r²SCAN relaxed many starts in the small cell (sites, bonds made or broken, spins and random moves), and the best of those in the main cell. HSE06 then relaxed the best few at the charges that might be stable, with further starts where a carrier might settle on one atom. In the main cell the lowest states' energies add r²SCAN's change from that k-point to a 2×2×2 mesh. Charged cells have Kumagai and Oba's correction (Phys. Rev. B 89, 195205), by our own code, with the static permittivity. Band edges are the perfect crystal's in the same functional, a hybrid's from a coarse mesh plus r²SCAN's change to a fine one, and they aren't shifted to the measured gap. As a check of the size, r²SCAN's lowest structures were relaxed again in the large cell. There is no spin–orbit coupling, dispersion term or vibrational energy. Each run's spin is collinear and fixed. Open shells with no net spin were tried only on dangling bonds in a covalent crystal, or where some moments had turned over by themselves. Holes on separate anions were mostly tried only with parallel spins, so their net spin is undecided.", "known_error": "Against 60 measured levels of pairs, most of them in Si and none a deep one in an oxide, this method's HSE06 missed by 0.09 eV on average and by at most 0.42, so close levels or spins may be in the wrong order, and 14 of the 60 came out metastable or at or beyond a band's edge. Against 18 measured binding energies HSE06 missed by 0.21 eV on average and by at most 0.74, nearly always binding too strongly. Other functionals' values weren't checked against measurements. Levels in wide-gap oxides and nitrides are probably less sure, since they move with the share of exact exchange. The large cell moved about 95% of r²SCAN's levels and bindings by 0.09 eV or less, though it tends to move a layered host's further. Searching 61 defects again, with three times the random moves, found a lower state in HSE06 for 5 of them, by 0.2 to 0.5 eV, and at 7 of 183 stable charges.", "definitions": "The two parts are nearest neighbours of their kinds of site, and an interstitial lies beside its partner or on an atom beside it. A binding energy is the separate parts' energy less the pair's, so it's positive where they attract. At a fixed charge the parts share it in the cheapest way that their counted states allow, which may leave a hole (h⁺) or an electron (e⁻) to the crystal. At a given Fermi level each has its own stable charge, and electrons come and go at that level. A neutral defect is the lowest of its neutral state and its charged ones with their carriers given to the crystal, at the band's edge or self-trapped. Each charge has the lowest sites, shape and spin that were found for it, so a level may join states on unlike sites. Levels are thermodynamic. Stable charges, structures and unlabelled values are HSE06's. A level at or just beyond an edge is of a localised state, and may lie inside the real gap, above all where HSE06's is too narrow. Another functional's values are for the same charges, from its own valence band, and may lie outside its own gap. They're left out where no such state was obtained in it, or its lowest isn't counted. A state isn't counted if a carrier has over 30% of its weight spread on the far half of the atoms, so shallow, hydrogen-like levels are missing, and such a donor or acceptor shows as charged across the gap. Nor is one in which the host breaks down at an extreme charge, by joining its anions with more holes than the parts bring or by further atoms leaving their sites, though most that have a milder charge's shape do count, as do most pairs with v_O at +2. Such states weren't searched in full. A state's energy is its cell's less the perfect cell's, with its electrons exchanged at the valence band's top and no reservoir for its atoms. Its nearest atoms are in Å from its middle. An atom's moment is the spin in its share of the cell, which can be a neighbour's dangling bond's. A small v is a vacancy.", "notes_with_values_in_HSE06_unless_they_name_another_method": [], "band_gap_eV": {"HSE06": 3.14, "r2SCAN": 2.6}, "binding_energies": {"at_fixed_charge": [{"reaction": "As_Si(+1) + B_C(0) → As_Si–B_C(+1)", "binding_eV": {"HSE06": 0.75, "r2SCAN": 0.82, "r2SCAN_in_the_large_cell": 0.89}}, {"reaction": "As_Si(+1) + B_C(-1) → As_Si–B_C(0)", "binding_eV": {"HSE06": 1.27, "r2SCAN": 1.28, "r2SCAN_in_the_large_cell": 1.27}}], "by_fermi_level_in_HSE06": [{"fermi_level": "the valence band's top", "reaction": "As_Si(+1) + B_C(+1) + e⁻ → As_Si–B_C(+1)", "binding_eV": {"HSE06": 0.66}}, {"fermi_level": "mid-gap", "reaction": "As_Si(+1) + B_C(-1) → As_Si–B_C(0)", "binding_eV": {"HSE06": 1.27}}, {"fermi_level": "the conduction band's bottom", "reaction": "As_Si(+1) + B_C(-1) → As_Si–B_C(0)", "binding_eV": {"HSE06": 1.27}}], "between_neutral_defects_in_HSE06": {"binding_eV": {"HSE06": 3.81}, "with_their_carriers_in_the_crystal": ["As_Si(+1)"]}, "further_apart_in_r2SCAN": {"charge": 0, "about": "Some pairings beyond nearest neighbours, on the nearest pair's kinds of site, each relaxed once at its spin, with no search. A negative energy means that it's bound more strongly.", "pairings": [{"sites_apart_Å": 3.61, "energy_above_the_nearest_pair_eV": {"r2SCAN": 0.87}}]}}, "stable_charges_in_HSE06": [1, 0], "charge_transition_levels": [{"transition": "(+1/0)", "above_valence_band_eV": {"HSE06": 0.08, "r2SCAN": -0.11, "r2SCAN_in_the_large_cell": -0.07}, "below_conduction_band_in_HSE06_eV": 3.06}], "parts_alone": {"As_Si": {"stable_charges_in_HSE06": [1], "charge_transition_levels": []}, "B_C": {"stable_charges_in_HSE06": [1, 0, -1], "charge_transition_levels": [{"transition": "(+1/0)", "above_valence_band_eV": {"HSE06": 0.09, "r2SCAN": -0.1, "r2SCAN_in_the_large_cell": -0.04}, "below_conduction_band_in_HSE06_eV": 3.05}, {"transition": "(0/-1)", "above_valence_band_eV": {"HSE06": 0.6, "r2SCAN": 0.34, "r2SCAN_in_the_large_cell": 0.31}, "below_conduction_band_in_HSE06_eV": 2.54}]}}, "states": [{"method": "HSE06, with r²SCAN's change to the finer mesh in its energy", "charge": 2, "stable_for_fermi_levels_eV": null, "net_spin_μB": 2, "structure": "One B lies on a 4-fold site of C, with 1 As at 1.94 Å and 3 Si at 2.01 to 2.02 Å. One As lies on a 4-fold site of Si, with 3 C at 1.92 Å and 1 B at 1.94 Å. Those two atoms are 1.94 Å apart. Its largest moments, in μB, are 0.55 on B.", "energy_eV": {"HSE06": -4123.01}, "of_which_Kumagai_Oba_correction_eV": 0.723}, {"method": "HSE06, with r²SCAN's change to the finer mesh in its energy", "charge": 1, "stable_for_fermi_levels_eV": [0.0, 0.08], "net_spin_μB": 1, "structure": "One As lies on a 4-fold site of Si, with 3 C at 1.92 to 1.93 Å and 1 B at 1.94 Å. One B lies on a 4-fold site of C, with 1 As at 1.94 Å and 3 Si at 1.94 to 2.01 Å. Those two atoms are 1.94 Å apart. Its largest moments, in μB, are 0.30 on B.", "energy_eV": {"HSE06": -4123.358}, "of_which_Kumagai_Oba_correction_eV": 0.219, "nearest_atoms": ["As 0.01 0.02 -0.97", "B -0.01 -0.02 0.97", "C -1.57 0.92 -1.60", "C 0.01 -1.80 -1.60", "C 1.59 0.93 -1.60", "Si -1.61 -0.90 1.62", "Si 1.64 -0.87 1.64", "Si 0.04 1.88 1.64"], "next_state_found": {"method": "HSE06, with r²SCAN's change to the finer mesh in its energy", "higher_by_eV": {"HSE06": 0.04}, "net_spin_μB": 1, "structure": "One B lies on a 4-fold site of C, with 3 Si at 1.94 to 2.01 Å and 1 As at 1.95 Å. One As lies on a 4-fold site of Si, with 3 C at 1.93 to 1.94 Å and 1 B at 1.95 Å. Those two atoms are 1.95 Å apart. Its largest moments, in μB, are 0.32 on B."}}, {"method": "HSE06, with r²SCAN's change to the finer mesh in its energy", "charge": 0, "stable_for_fermi_levels_eV": [0.08, 3.14], "net_spin_μB": 0, "structure": "One B lies on a 4-fold site of C, with 1 As at 1.93 Å and 3 Si at 1.93 Å. One As lies on a 4-fold site of Si, with 1 B at 1.93 Å and 3 C at 1.93 to 1.95 Å. Those two atoms are 1.93 Å apart.", "energy_eV": {"HSE06": -4123.279}, "of_which_Kumagai_Oba_correction_eV": 0, "nearest_atoms": ["B -0.79 0.45 -0.32", "As 0.79 -0.45 0.32", "Si -0.76 2.26 0.34", "Si -2.34 -0.47 0.34", "Si -0.76 0.44 -2.25", "C 0.79 -2.28 -0.32", "C 2.37 0.45 -0.32", "C 0.79 -0.46 2.27"], "next_state_found": {"method": "HSE06, with r²SCAN's change to the finer mesh in its energy", "higher_by_eV": {"HSE06": 0.06}, "net_spin_μB": 0, "structure": "One As lies on a 4-fold site of Si, with 1 B at 1.92 Å and 3 C at 1.93 to 1.94 Å. One B lies on a 4-fold site of C, with 1 As at 1.92 Å and 3 Si at 1.92 to 1.94 Å. Those two atoms are 1.92 Å apart."}}], "search": {"charges_tried": [-2, -1, 0, 1, 2, 3, 4], "r2SCAN_relaxations_in_the_small_cell": 273, "r2SCAN_relaxations_in_the_main_cell": 25, "HSE06_relaxations": 9}, "host_crystal": {"lattice": "relaxed in r²SCAN", "primitive_cell_Å": ["3.0775 0.0000 0.0000", "-1.5388 2.6652 0.0000", "0.0000 0.0000 10.0765"], "atoms_Å": ["Si 0.0000 0.0000 10.0762", "Si 0.0000 0.0000 5.0380", "Si 0.0000 1.7768 2.5194", "Si 1.5388 0.8884 7.5577", "C 0.0000 0.0000 1.8885", "C 0.0000 0.0000 6.9268", "C 0.0000 1.7768 4.4143", "C 1.5388 0.8884 9.4526"], "static_permittivity_in_r2SCAN_xx_yy_zz": [9.7, 9.7, 10.4], "supercells": {"small": {"atoms": 96, "nearest_image_Å": 10.7}, "main": {"atoms": 160, "nearest_image_Å": 12.3, "matrix": [[0, 4, 0], [2, -1, -1], [-5, -2, 0]], "k_point": [0.188, 0.145, 0.25]}, "large": {"atoms": 320, "nearest_image_Å": 15.9}}}, "run_times": ["search of many r²SCAN relaxations, four at a time, in the small cell, 11 runs (96 atoms): 314 to 814 s each on 16 vCPUs (AMD EPYC).", "r²SCAN relaxation, in the main cell, 27 runs: 28 to 97 s each on 8 vCPUs (AMD EPYC, Intel Xeon).", "HSE06 band edges, in the primitive cell (8 atoms): 8 s on 32 vCPUs (AMD EPYC).", "r²SCAN band edges, in the primitive cell, 2 runs (8 atoms): 6 to 10 s each on 32 vCPUs (AMD EPYC).", "HSE06 relaxation, in the main cell, 10 runs: 5 to 12 s each on one H100.", "r²SCAN single point, in the main cell on 2×2×2 k-points, 21 runs: 28 to 92 s each on 16 vCPUs (AMD EPYC).", "r²SCAN single point, in the main cell, 8 runs: 15 to 53 s each on 8 vCPUs (AMD EPYC).", "r²SCAN relaxation, in the large cell: 31 s on 32 vCPUs (AMD EPYC).", "r²SCAN relaxation, in the large cell, 2 runs: 5 to 7 s each on one H100."]}